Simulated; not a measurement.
{"formula": "Ni2Rh3Ir", "space_group": "P4/mmm", "property": "orbital make-up of the electronic states", "method": {"name": "r²SCAN, with Löwdin's projections of the states", "program": "our DFT code", "known_error": "In our tests on 61 crystals, our DFT code and VASP agreed within 0.05 eV on a centre and 1 point on a share nine times in ten, but another choice of orbitals often changes a share by 10 to 60% of itself, and typically moves a centre by 0.1 eV, or by 0.3 for an early metal's d and 0.7 for a metal's p."}, "notes": ["Our DFT code projects the states on free atoms' orbitals, made orthogonal by Löwdin's method, and our own script averages over energy, so counts and shares are approximate.", "A shell's centre is the mean energy of the middle 80% of its filled states, over all its element's atoms, and its marks are the means around their 10% and 90% points. Its count includes its share of the bonds, so a formally empty shell has one too.", "Energies are from the Fermi level, and states are counted down to −12 eV. A shell may have gaps between its marks, so its centre is a mean and needn't be a level. Weight in a distant band can pull a mark far out, and the centre too.", "Densities of states are of both spins, and are converged to about 5%, except beside narrow peaks and in dips. Those at the Fermi level are averaged over about 0.1 eV, so beside a steep edge they take in its tail.", "The rest of the states lies in shells that aren't named, such as most elements' outer s, or in no orbital, as between the atoms. Most metals' empty p shells aren't projected on, so their neighbours' counts and shares take in part of that weight.", "These states are calculated without spin–orbit coupling, which would split Ir 5d.", "The remaining notes are on the crystal's structure and ground state.", "The magnetic orders were compared without spin–orbit coupling, which is strong on Rh, and can change which is lowest.", "r²SCAN can give a metal moments that are too large, or that the real one lacks, and can choose the wrong order."], "caution": "The crystal's structure or ground state is in some doubt; see the notes after the results.", "structure": {"cell": {"a": 2.669, "c": 10.897}, "sites": [["Ni", "2g", 0, 0, 0.1609], ["Rh", "1c", 0.5, 0.5, 0], ["Rh", "2h", 0.5, 0.5, 0.3262], ["Ir", "1b", 0, 0, 0.5]], "relaxed_in": "r²SCAN", "starting_structure": "a calculated one from the Alexandria database"}, "values": {"filled_shells": {"Ni 3d": {"electrons_per_atom": 8.7, "centre_eV": -2.26, "lower_mark_eV": -4.3, "upper_mark_eV": -0.7}, "Rh 4d": {"electrons_per_atom": 8.2, "centre_eV": -3.09, "lower_mark_eV": -5.6, "upper_mark_eV": -0.7}, "Ir 5d": {"electrons_per_atom": 7.8, "centre_eV": -3.95, "lower_mark_eV": -6.5, "upper_mark_eV": -0.9}}, "states_at_the_fermi_level_per_eV_per_atom": 1.03, "mean_states_per_eV_per_atom_in_ranges_from_the_fermi_level": {"−1.5 to 0 eV": 1.46, "−0.3 to 0 eV": 1.05, "0 to 0.3 eV": 1.24, "0 to 1.5 eV": 0.91}, "shares_at_the_fermi_level_percent": {"Rh 4d": 45, "Ni 3d": 33, "Ir 5d": 16, "the rest": 7}, "states_at_the_fermi_level_per_eV_per_atom_of_its_element": {"Ni 3d": 1.02, "Rh 4d": 0.92, "Ir 5d": 0.96}}, "ground_state": {"method": "r²SCAN", "program": "our DFT code", "energy_above_hull_meV_per_atom": 41, "magnetic_order": "antiferromagnetic", "kind_of_order_is_decided_in_this_method": false}, "notes_on_the_results": {"notes": ["Within 1.5 eV of the Fermi level the density of states, per eV and atom and averaged over about 0.1 eV, is highest (1.88) at the lower end of that range. Within 1.5 eV of the Fermi level it is lowest (0.28) at the upper end of that range.", "The remaining notes are on the crystal's structure and ground state.", "The magnetic order is undecided, since the lowest states are too close to rank with confidence."]}, "run_times": {"this_property": ["Our DFT code, r²SCAN single point with density of states (12 atoms, 507 k-points, 1,728-point k-mesh for the density of states, spin-polarised): 49 s on 16 vCPUs (AMD EPYC)."]}}